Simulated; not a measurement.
{"formula": "BiCu6O8Br", "space_group": "Fm-3m", "property": "altermagnetism and spin splitting", "method": {"name": "r²SCAN+U (U = 3 eV on Cu)", "program": "dft", "known_error": "Its classing of a given order agreed with a second analysis for all 137 antiferromagnets in our tests, so it is as sure as the calculated order and structure."}, "notes": ["These values belong to the calculated collinear order, which may well not be the real one, and another order would have others.", "The values leave out spin–orbit coupling.", "The remaining notes are on the crystal's structure and ground state.", "In our tests on ten oxides and oxychlorides of divalent Cu, the gap in r²SCAN with a U missed measured ones by 0.4 eV on average, and was from 1.0 too narrow to 0.4 too wide.", "r²SCAN+U can choose the wrong magnetic order, or give one to a crystal that really has none.", "Where Cu is beyond divalent, the gap and the moments can be false: r²SCAN with a U gave both to LaCuO₃, whose films are paramagnetic metals (Wang et al., arXiv:2504.07369, 2025)."], "caution": "The crystal's structure or ground state is in some doubt; see the notes after the results.", "structure": {"cell": {"a": 9.256}, "sites": [["Bi", "4a", 0, 0, 0], ["Cu", "24d", 0, 0.25, 0.25], ["Br", "4b", 0.5, 0.5, 0.5], ["O", "32f", 0.1408, 0.1408, 0.1408]], "relaxed_in": "r²SCAN+U (U = 3 eV on Cu)", "starting_structure": "a calculated one, made by putting other elements into a structure from the Materials Project or the Crystallography Open Database and relaxing it with the learned potential PET-OMat"}, "values": {"is_altermagnet": false, "largest_spin_moment_within_a_sphere_μB": 0.65, "best_other_order_less_best_altermagnet_meV_per_magnetic_atom": -4.6}, "ground_state": {"method": "r²SCAN+U", "program": "dft", "energy_above_hull_meV_per_atom": 0, "magnetic_order": "antiferromagnetic"}, "notes_on_the_results": {"notes": ["In the calculated order, spins are opposed in 2/3 of the Cu–Cu pairs at 3.27 Å and in 4/9 at 4.63 Å. The real crystal's pattern can be another.", "It isn't an altermagnet, since a translation takes one spin's atoms to the other's, which makes the two spins' bands the same at every k-point. Of the orders that were searched, the best altermagnet lies 4.6 meV per Cu higher. That compares the best order of each sort on the structure and k-points of the search's rougher runs, and so leaves out what each gains by relaxing.", "The remaining notes are on the crystal's structure and ground state.", "In its magnetic order, a distortion shifts atoms by up to 0.05 Å, which is averaged out in the structure that is given.", "The ground state's band edges weren't searched for again with spin–orbit coupling, so its gap with that may be too wide."]}}